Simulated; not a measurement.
{"formula": "Tl2TmF5", "space_group": "Immm", "property": "Bader charges", "method": {"name": "r²SCAN, with Bader's analysis of the density", "program": "our DFT code", "known_error": "In our tests on ten compounds of lanthanides with 4f in the core, our DFT code's charge on the lanthanide was 0.03 to 0.08 e higher than VASP's, and no other element's differed by more."}, "notes": ["A Bader charge is not an oxidation state: in a salt it's usually smaller, and in an alloy it also counts how the atoms share the space.", "Our own script averages the atoms' charges, and gives any maximum of the density on a bond between two like atoms of a non-metal or metalloid to those atoms.", "The values leave out spin–orbit coupling.", "The remaining notes are on the crystal's structure and ground state.", "Tm is calculated as trivalent, with its 4f electrons held in the core, so their moment and levels are left out. Its PAW file is pslibrary's, regenerated with an added f projector that was set by agreement with VASP.", "Tm's empty 4f level may really lie below the conduction band, and narrow the gap.", "The gap in r²SCAN is usually too narrow, unless a real 4f level lies inside it.", "With spin–orbit coupling a gap in r²SCAN is usually too narrow, so it needn't be nearer the real one than the gap without.", "The ground state's values with spin–orbit coupling are our DFT code's without it, plus the changes that VASP finds in r²SCAN, since our DFT code can't add it with our PAW files that hold 4f electrons in the core."], "caution": "The crystal's structure or ground state is in some doubt; see the notes after the results.", "values": {"mean_charges_e": {"Tl": 0.87, "Tm": 2.35, "F": -0.82}, "mean_basin_volumes_Å3": {"Tl": 30.6, "Tm": 12.2, "F": 16.7}}, "structure": {"cell": {"a": 4.309, "b": 6.447, "c": 11.416}, "sites": [["Tl", "4i", 0, 0, 0.3354], ["Tm", "2a", 0, 0, 0], ["F", "2b", 0, 0.5, 0.5], ["F", "8l", 0, 0.2243, 0.1362]], "relaxed_in": "r²SCAN", "starting_structure": "a calculated one from the Alexandria database"}, "ground_state": {"method": "r²SCAN", "program": "our DFT code", "energy_above_hull_meV_per_atom": 41, "magnetic_order_without_4f_moments": "none"}, "notes_on_the_results": {"notes": ["The remaining notes are on the crystal's structure and ground state.", "The crystal's relaxation began in space group C2/c with 16 atoms in the primitive cell, and ended within 0.03 Å of the higher symmetry of space group Immm.", "The ground state's band edges weren't searched for again with spin–orbit coupling, so its gap with that may be too wide."]}, "run_times": {"this_property": ["Our DFT code, r²SCAN single point with Bader charges (8 atoms, 240 k-points): 6 s on 4 vCPUs (AMD EPYC)."]}}